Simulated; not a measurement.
{"formula": "MgZrNiPt", "space_group": "F-43m", "property": "plasma frequency and Fermi velocity", "method": {"name": "r²SCAN", "program": "The DFT code and BoltzTraP2 26.3.1", "known_error": "In our tests on 28 metals, its plasma frequencies missed the measured ones by 13% in the median and were mostly too high, most of all in the magnets Fe and FeSn, at 1.7 and 2.6 times the measured."}, "notes": ["BoltzTraP2 interpolated the bands from 169 irreducible k-points. The sums over the Fermi surface are at 300 K, without spin–orbit coupling. The plasma frequency is Drude's, unscreened. All electrons are taken to have one mean free path λ, which isn't calculated. Correlations that make electrons heavier are left out.", "These are the figures of the magnetic order that is given, and can change much with that order."], "caution": "The crystal's structure or ground state is in some doubt; see the notes after the results.", "values": {"plasma_frequency_eV": 3.47, "rms_fermi_velocity_1e5_m_per_s": 4.09, "resistivity_times_mean_free_path_1e-16_ohm_m2": 17.5}, "structure": {"cell": {"a": 6.38}, "sites": [["Mg", "4a", 0, 0, 0], ["Zr", "4b", 0.5, 0.5, 0.5], ["Ni", "4c", 0.25, 0.25, 0.25], ["Pt", "4d", 0.75, 0.75, 0.75]], "relaxed_in": "r²SCAN", "starting_structure": "a calculated one from the Alexandria database"}, "ground_state": {"method": "r²SCAN", "program": "dft", "energy_above_hull_meV_per_atom": 62, "magnetic_order": "antiferromagnetic"}, "notes_on_the_results": {"notes": ["On their own k-mesh, these sums have 0.45 states per eV and atom at the Fermi level.", "The remaining notes are on the crystal's structure and ground state.", "Only some starts reach its moments, and DFT often gives such a metal moments that the real one lacks, so this one's may not be real."]}, "run_times": {"this_property": ["r²SCAN single point with band energies, 3 runs (8 atoms, 1,728 k-points, spin-polarised): from 26 s (bands at 320 k-points) to 56 s (bands at 58 k-points) on 16 vCPUs, summing to 2.1 min.", "BoltzTraP2, band interpolation and Boltzmann transport, 2 runs (8 atoms, 8 bands): 6 s (58 irreducible k-points) and 7 s (169 irreducible k-points) on 4 vCPUs (AMD EPYC).", "Together these used 34 vCPU-minutes."]}}